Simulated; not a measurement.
{"formula": "Sb17S27", "space_group": "P1", "property": "magnetic moments under pressure", "method": {"name": "r²SCAN+rVV10, from cells of slightly less and more volume with the shape and atoms relaxed, at 0 K", "program": "dft", "known_error": "In our tests of r²SCAN on three strongly magnetic metals, the net moment's fall with pressure was within 12% of the measured one in two of them, but three times too small in YFe₂, and in 29 crystals whose d ln m/d ln V was 1 or more, another meta-GGA found no magnetic order in half, and typically differed by a factor of two in the rest."}, "notes": ["The values leave out spin–orbit coupling."], "caution": "Some of these results are doubtful; see the notes after them.", "values": {"log_moment_slope_with_log_volume": null, "hydrostatic_bulk_modulus_GPa": 28.8}, "structure": {"cell": {"a": 8.629, "b": 8.636, "c": 15.226, "alpha": 104.27, "beta": 95.2, "gamma": 94.74}, "sites": [["Sb", "1a", 0, 0, 0], ["Sb", "1a", 0.0096, 0.6201, 0.4047], ["Sb", "1a", 0.0763, 0.2919, 0.5464], ["Sb", "1a", 0.1716, 0.9536, 0.6766], ["Sb", "1a", 0.2365, 0.2114, 0.2301], ["Sb", "1a", 0.2663, 0.6209, 0.8121], ["Sb", "1a", 0.3357, 0.3322, 0.0048], ["Sb", "1a", 0.4091, 0.6194, 0.5349], ["Sb", "1a", 0.5022, 0.2816, 0.6776], ["Sb", "1a", 0.5683, 0.5623, 0.2189], ["Sb", "1a", 0.5951, 0.9447, 0.8098], ["Sb", "1a", 0.6506, 0.2718, 0.4067], ["Sb", "1a", 0.664, 0.6637, -0.003], ["Sb", "1a", 0.7418, 0.9576, 0.5362], ["Sb", "1a", 0.8389, 0.6225, 0.682], ["Sb", "1a", 0.9236, 0.286, 0.8184], ["Sb", "1a", 0.9351, 0.8786, 0.2149], ["S", "1a", 0.0023, 0.3121, 0.9781], ["S", "1a", 0.0306, 0.9816, 0.5019], ["S", "1a", 0.1157, 0.6285, 0.6142], ["S", "1a", 0.215, 0.9501, 0.2759], ["S", "1a", 0.2216, 0.2713, 0.7347], ["S", "1a", 0.2909, 0.6218, 0.3826], ["S", "1a", 0.2834, 0.5013, 0.151], ["S", "1a", 0.2966, 0.9325, 0.8368], ["S", "1a", 0.2979, 0.0777, 0.0742], ["S", "1a", 0.3439, 0.6445, 0.9712], ["S", "1a", 0.3623, 0.3075, 0.5004], ["S", "1a", 0.4437, 0.9696, 0.6124], ["S", "1a", 0.5522, 0.6088, 0.7416], ["S", "1a", 0.5623, 0.2439, 0.2486], ["S", "1a", 0.615, 0.8167, 0.15], ["S", "1a", 0.6424, 0.977, 0.3828], ["S", "1a", 0.6255, 0.2627, 0.8389], ["S", "1a", 0.6356, 0.4043, 0.0719], ["S", "1a", 0.6708, 0.9686, 0.9702], ["S", "1a", 0.6901, 0.6429, 0.4883], ["S", "1a", 0.79, 0.2952, 0.6149], ["S", "1a", 0.8894, 0.942, 0.7405], ["S", "1a", 0.9241, 0.5871, 0.2445], ["S", "1a", 0.9327, 0.1407, 0.1519], ["S", "1a", 0.9562, 0.3105, 0.3868], ["S", "1a", 0.9585, 0.6019, 0.838], ["S", "1a", 0.9763, 0.7342, 0.062]], "relaxed_in": "r²SCAN+rVV10", "starting_structure": "a calculated one from the Materials Project"}, "ground_state": {"method": "r²SCAN+rVV10", "program": "dft", "energy_above_hull_meV_per_atom": 71, "magnetic_order": "ferromagnetic", "kind_of_order_is_decided_in_this_method": false}, "notes_on_the_results": {"notes": ["Those differ slightly, which adds to the error of any difference between the runs, and can by itself fail a check.", "With 2% less and more volume (steps of 0.02 in ln V), and the shape and atoms relaxed, in the same magnetic order, the pressure changes by +0.66 and −0.49 GPa, which is a bulk modulus of 28.8 GPa. Each 1% of volume changes a by 0.30%, b by 0.26% and c by 0.31%, and the angles too.", "The moments are too weak for a slope, at 0.025 μB per atom. From the squeezed cell to the stretched one, the integral of the spin density's size is 0.024, 0.025 and 0.024 μB per atom.", "Its elastic constants didn't settle whether the structure is mechanically stable, and these results are for it with its symmetry kept.", "The remaining notes are on the crystal's structure and ground state.", "The magnetic order is undecided, since a rougher run with opposed spins, which are slight within the atomic spheres, ended near or below parallel spins and wasn't followed up. DFT often gives a metal weak moments that the real one lacks, so this one's may not be real."]}, "run_times": {"this_property": ["r²SCAN+rVV10 relaxation in a fixed cell, 2 runs (44 atoms, 90 k-points, spin-polarised): 15 min (5 steps) and 23 min (11 steps) on 16 vCPUs (AMD EPYC).", "r²SCAN+rVV10 relaxation in a fixed cell, 9 runs (44 atoms, 90 k-points, spin-polarised): from 2.2 h (13 steps) to 4.2 h (24 steps) on 16 vCPUs (AMD EPYC), summing to 26 h.", "Together these used 425 vCPU-hours."]}}